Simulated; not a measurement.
{"capacitor": "A film of tetragonal (P4mm) BaTiO₃ (001), 17 cation planes thick, ending in BaO, at the polar bulk's lattice, between Ru-ended RuAl(001) electrodes", "model": "It's a periodic stack at 0 K, which starts as one domain with abrupt, coherent interfaces, though the search may move their outermost anions. One slab of the electrode joins the film's top to the next image's bottom, which shorts the capacitor. The cell's area is 15.7 Å², each plane has 1 of the film's cations, and the electrodes are strained onto it. All but three planes at each face of the film move sideways as one, so in its middle the octahedra can't tilt, nor the film polarise in its plane. Each electrode is centred on the fourfold axis of a simple perovskite's cell, and the stack is held to whatever symmetry it has.", "method": "Plane-wave PAW DFT in VASP 6.6.1 at 520 eV, with 6 irreducible k-points, Gaussian smearing of 0.15 eV and no spin. For each face the learned potential PET-MAD proposed structures, from the registries that keep a simple perovskite's fourfold axis, at one orientation of the electrode. The whole stack's atoms and its third cell vector were then relaxed in r²SCAN+rVV10, with PET-MAD proposing the steps. Every other method is a single point on that structure. A barrier is the distance from the Fermi level to the film's band edge, extrapolated to its outermost cations along the straight line of the electrostatic potential at its middle's atoms, whose slope is the field. In a polar (001) fluorite that line is fitted with a tail from each face, which falls to 31% a plane, so its field is the one that the middle would have without the faces' distortions. r²SCAN+rVV10's edges are those of a crystal that repeats the film's middle, on a Γ-centred mesh and without spin–orbit coupling. Each other method's edges are those, moved by its difference from r²SCAN+rVV10 in the bulk. r²SCAN+rVV10, PBEsol, LDA and RPBE, whose gaps are too small, are each self-consistent in the whole stack, as is TASK, whose gap is wider. The values with HSE06's edges keep r²SCAN+rVV10's potential and Fermi level in the stack. The polarisation is the Berry phase of the crystal that repeats the middle, and the displacement field adds the electrons' response to the film's field, by PBEsol's optical permittivity. A layer's offset is null where it lacks a fifth or more of the bulk's anions. A contact is a pair within 1.2 times the sum of its covalent radii, and isn't a bond where anions lie between two metals.", "known_errors": "These ideal interfaces miss our marks against measured ones, which are rough, oxidised and full of defects. Our 52 barriers with HSE06's edges are a mean of 0.6 eV (28%) off, counting three that we couldn't calculate as wholly wrong, and their changes between electrodes 0.47 eV (94%), with 71% of signs right. In GaN the Fermi level always came out too near the valence band, by up to 1.2 eV. In our own tests, HSE06 in the whole stack differed from its edges alone by a mean of 0.15 eV, and by up to 0.7 (25%). An electrode twice as thick moved two stacks' barriers by up to 0.07 eV (3%), and Quantum ESPRESSO matched VASP's PBEsol barriers to a mean of 0.01 eV (under 1%). The barriers' changes on switching also miss our mark. Eight are a mean of 0.7 eV (130%) from measured ones, which is worse than guessing no change. SrRuO₃'s screening length on BaTiO₃ is 2.1 and 3.4 times two measured ones. An electrode twice as thick moved two stacks' changes by 0.05 eV (14 and 10%). Faces of nearly the same energy can have very different barriers, and the search can miss a lower one. Between HfO₂, Hf₀.₅Zr₀.₅O₂ and ZrO₂ on one electrode, beyond the usual shift between those films, 30% of the barriers differed by over 0.25 eV (14% of their mean), and the worst by 2.5 eV, which can reverse the change on switching. So such a difference may come from the face that was found, and not from the film or electrode.", "numerical_checks": "The relaxation took 10 DFT points, and left a largest force of 0.041 eV/Å. A single point with spin gave no converged result. A finer k-mesh moves PBEsol's barriers by up to 0.073 eV (4.0% of its gap), and the voltage across the film from -0.180 to -0.171 V (by 5%).", "doubts": ["The electrode is strained by up to 5.9%.", "Some of these results are doubtful; see the notes after them."], "the_film's_bulk": {"lattice": "stress-free", "atoms_in_its_cell": 5, "that_cell's_r²SCAN+rVV10_edges_A": [3.965, 3.965, 4.061], "angles_deg": [90.0, 90.0, 90.0], "gaps_eV": {"r²SCAN+rVV10": 2.23, "PBEsol": 1.83, "LDA": 1.78, "RPBE": 1.91, "TASK": 2.62, "HSE06": 3.33}, "the_polar_phase's_r²SCAN+rVV10_polarisation_across_the_film_uC_per_cm2": 34.4, "its_PBEsol_optical_permittivity": 5.65}, "the_electrodes": {"crystal": "CsCl-type RuAl", "face": "Ru-ended RuAl(001)", "r²SCAN+rVV10_bulk_a_b_c_A": [2.981, 2.981, 2.981], "principal_strains_to_fit_the_film_percent": [-5.9, -5.9], "atomic_planes": 7, "atoms_in_its_first_plane": {"Ru": 2}}, "on_switching": {"about": "The downward state is the upward one inverted. Each electrode keeps one registry in both polarities, but its bonding can change. The effective screening length is ε₀ times the barrier's change over the displacement field's, and is negative where that bonding outweighs the imperfect screening."}, "polarised_upwards": {"outcome": "It stays polar, with 91% of the bulk's polarisation across its middle.", "between_the_outermost_cation_planes_A": 32.15, "r²SCAN+rVV10_in_the_middle": {"upward_polarisation_of_its_structure_at_no_field_uC_per_cm2": 31.3, "upward_displacement_field_uC_per_cm2": 31.0, "strain_across_the_film_percent": -0.2}, "r²SCAN+rVV10_cation_planes_from_the_bottom": {"height_A": [0.0, 1.94, 3.94, 6.01, 7.97, 10.06, 12.02, 14.12, 16.08, 18.17, 20.13, 22.22, 24.18, 26.27, 28.21, 30.32, 32.15], "cations'_offset_above_their_layer's_anions_A": [0.31, 0.1, 0.14, 0.13, 0.12, 0.13, 0.11, 0.13, 0.11, 0.13, 0.11, 0.13, 0.1, 0.12, 0.09, 0.12, -0.04], "that_offset_in_the_bulk_A": [0.13, 0.14, 0.13, 0.14, 0.13, 0.14, 0.13, 0.14, 0.13, 0.14, 0.13, 0.14, 0.13, 0.14, 0.13, 0.14, 0.13], "states_at_the_Fermi_level_per_eV_and_cation": [0.021, 0.052, 0.00084, 0.015, 0.00025, 0.02, 0.00036, 0.035, 0.00061, 0.059, 0.001, 0.099, 0.0016, 0.16, 0.0033, 0.33, 0.028], "cations'_mean_Bader_charge_e": [1.44, 2.27, 1.56, 2.29, 1.56, 2.29, 1.56, 2.29, 1.56, 2.29, 1.56, 2.29, 1.56, 2.29, 1.56, 2.26, 1.42]}, "r²SCAN+rVV10_interfaces": {"bottom": {"outermost_cations_to_the_electrode's_first_plane_A": 2.54, "that_plane's_buckling_A": 0.36, "outermost_non-metals'_heights_beyond_those_cations_A": {"O": [0.31]}, "contacts_from_the_film_to_the_electrode": [{"pair": "O–Ru", "per_nm2": 6.4, "shortest_and_mean_A": [2.05, 2.05]}, {"pair": "Ba–Ru", "per_nm2": 31.8, "shortest_and_mean_A": [2.72, 3.48]}], "Bader_charge_of_the_electrode's_nearer_half_e_per_nm2": 0.71, "outermost_non-metals'_mean_Bader_charges_e": {"O": -1.24}, "search": "Of 4 structures relaxed on PET-MAD, no other was distinct and low enough to try in DFT."}, "top": {"outermost_cations_to_the_electrode's_first_plane_A": 2.53, "that_plane's_buckling_A": 0.27, "outermost_non-metals'_heights_beyond_those_cations_A": {"O": [0.04]}, "contacts_from_the_film_to_the_electrode": [{"pair": "O–Ru", "per_nm2": 6.4, "shortest_and_mean_A": [2.36, 2.36]}, {"pair": "Ba–Ru", "per_nm2": 31.8, "shortest_and_mean_A": [2.67, 3.48]}], "Bader_charge_of_the_electrode's_nearer_half_e_per_nm2": -0.53, "outermost_non-metals'_mean_Bader_charges_e": {"O": -1.24}, "search": "Of 4 structures relaxed on PET-MAD, no other was distinct and low enough to try in DFT."}}, "r²SCAN+rVV10_structure": {"formula": "Ba9O25Ti8Ru8Al6", "cell_A": [[3.965, 0.0, 0.0], [0.0, 3.965, 0.0], [0.0, 0.0, 46.685]]}}, "notes_on_the_results": {"doubts": ["In this stack, in r²SCAN+rVV10 a band edge at a face is past the Fermi level, so carriers have spilled into the film and fill its middle. ", "In this stack, the bottom face's electron barrier hardly rises from PBEsol to r²SCAN+rVV10, though the gap does, so electrons in the film probably pin it, and its value with HSE06's edges may be too high."]}, "run_times": ["r²SCAN+rVV10 relaxation of the film's bulk crystal in VASP (5 atoms): 494 s on 32 vCPUs (AMD EPYC).", "r²SCAN+rVV10, PBEsol, LDA, RPBE, TASK band edges of the film's bulk crystal in VASP (5 atoms): 51 s on 32 vCPUs (AMD EPYC).", "HSE06 band edges of the film's bulk crystal in VASP (5 atoms): 881 s on 32 vCPUs (AMD EPYC).", "r²SCAN+rVV10 Berry phases and PBEsol optical permittivity of the film's bulk crystal in VASP (5 atoms): 1,003 s on 32 vCPUs (AMD EPYC).", "r²SCAN+rVV10 relaxation of an electrode's bulk crystal in VASP (2 atoms): 301 s on 16 vCPUs (AMD EPYC).", "search for an interface's structure with the learned potential PET-MAD, 2 runs (31 atoms): 26 to 32 s each on 8 vCPUs (Intel Xeon).", "first relaxation of a capacitor with the learned potential PET-MAD (56 atoms): 14 s on 8 vCPUs (Intel Xeon).", "r²SCAN+rVV10 relaxation of a capacitor in VASP, with steps from PET-MAD (56 atoms): 1,911 s on 32 vCPUs (AMD EPYC).", "r²SCAN+rVV10 single point of a capacitor in VASP, with Bader charges by critic2 (56 atoms): 285 s on 32 vCPUs (AMD EPYC).", "PBEsol, LDA, RPBE single points of a capacitor in VASP (56 atoms): 235 s on 32 vCPUs (AMD EPYC).", "PBEsol single point of a capacitor in VASP (56 atoms): 197 s on 32 vCPUs (AMD EPYC).", "r²SCAN+rVV10 single point of a capacitor with spin in VASP (56 atoms): 1,046 s on 32 vCPUs (AMD EPYC).", "r²SCAN+rVV10 single point of a capacitor with spin in VASP, with no result: 4,300 s on 32 vCPUs (AMD EPYC).", "TASK single point of a capacitor in VASP (56 atoms): 433 s on 32 vCPUs (AMD EPYC).", "r²SCAN+rVV10 band edges and Berry phase of a crystal that repeats the film's middle in VASP (5 atoms): 97 s on 32 vCPUs (AMD EPYC)."]}